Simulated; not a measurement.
{"series": "Loss of a proton from La(III) with 1 × oxalate, at a net charge of q", "what_changes": "the net charge q, by protons", "about": "These values are gathered from the members' own records, and the series may have further members that aren't given here. A pair of members is compared in the methods that have both. The methods disagree on it if two put it in opposite orders, each by more than any stated margin, and it's otherwise too close to tell if one is within that margin. Signs are counted likewise. A percentage is null where the mean size is within the margin. Agreement between methods doesn't show that they're right.", "quantities": [{"quantity": "pKa, with 12 outer waters", "methods_and_checks": ["Single points in def2-TZVPD and SMD water, with any CCSD(T) in a local approximation (DLPNO) and near its basis limit, on B3LYP-D4's structures and vibrations of the lowest forms that a learned potential proposed, at 25 °C. Any CCSD(T) has ωB97M-V's outer waters. All methods share their arrangements, which scatter by about 6 kJ/mol a solute, so small differences between members may be chance. Against 183 pKa values of complexes and oxoacids that were measured, or follow from measured constants, ωB97M-V's values with 12 outer waters were 1.6 powers of ten off on average (26% of their mean size), with a mean error of −0.3. The other methods' average misses were: PBE0-D3(BJ) 2.2, r²SCAN-D4 2.6, CCSD(T) 2.1 (on 81). Between like-charged cases that differ only in the ion or the ligand, the 1548 changes were off by 55% of their measured mean size, and 90% of the 1221 of a power of ten or more had the right sign. Within one oxidation state, the 563 changes were off by 80% of their measured mean size, and 85% of the 362 of a power of ten or more had the right sign. The check of ωB97M-V, whose marks were 2 powers of ten, 50% and 85%, was missed. "], "members": [{"member": "q = +2", "note": "[La(C₂HO₄)(H₂O)₇]²⁺ ⇌ [La(C₂O₄)(H₂O)₆]⁺ + H₂O + H⁺.", "ωB97M-V": 0.2, "PBE0-D3(BJ)": -2.3, "r²SCAN-D4": -1.4}, {"member": "q = +1", "note": "[La(C₂O₄)(H₂O)₆]⁺ ⇌ [La(C₂O₄)(OH)(H₂O)₅] + H⁺.", "ωB97M-V": 9.4, "PBE0-D3(BJ)": 7.8, "r²SCAN-D4": 6.8}], "agreement": {"margin": 0.5, "all methods": {"on_each_member's_sign": {"agree": 1, "disagree": 0, "too_close_to_tell": 1}, "on_each_pair's_order": {"agree": 1, "disagree": 0}}, "PBE0-D3(BJ) against ωB97M-V": {"on_each_member's_sign": {"agree": 1, "disagree": 0, "too_close_to_tell": 1}, "on_each_pair's_order": {"agree": 1, "disagree": 0}, "mean_difference": -2.05, "mean_absolute_difference_as_percent_of_the_mean_size": 42.7, "mean_absolute_difference_in_changes_between_members_as_percent_of_their_mean_size": 9.8}, "r²SCAN-D4 against ωB97M-V": {"on_each_member's_sign": {"agree": 1, "disagree": 0, "too_close_to_tell": 1}, "on_each_pair's_order": {"agree": 1, "disagree": 0}, "mean_difference": -2.1, "mean_absolute_difference_as_percent_of_the_mean_size": 43.8, "mean_absolute_difference_in_changes_between_members_as_percent_of_their_mean_size": 10.9}}}, {"quantity": "pKa, with no outer waters", "methods_and_checks": ["Single points in def2-TZVPD and SMD water, with any CCSD(T) in a local approximation (DLPNO) and near its basis limit, on B3LYP-D4's structures and vibrations of the lowest forms that a learned potential proposed, at 25 °C. Each species' form was chosen by ωB97M-V, allowing for outer waters, and so needn't be its lowest without them, or in another method. Against 184 pKa values of complexes and oxoacids that were measured, or follow from measured constants, ωB97M-V's values with no outer waters were 3.7 powers of ten off on average (61% of their mean size), with a mean error of −1.6. The other methods' average misses were: PBE0-D3(BJ) 3.7, r²SCAN-D4 3.6, LC-ωPBE-D3(BJ) 3.8, CCSD(T) 4.3 (on 98). Between like-charged cases that differ only in the ion or the ligand, the 1583 changes were off by 91% of their measured mean size, and 87% of the 1256 of a power of ten or more had the right sign. Within one oxidation state, the 564 changes were off by 118% of their measured mean size, and 85% of the 363 of a power of ten or more had the right sign. The check of ωB97M-V, whose marks were 2 powers of ten, 50% and 85%, was missed. "], "members": [{"member": "q = +2", "note": "[La(C₂HO₄)(H₂O)₇]²⁺ ⇌ [La(C₂O₄)(H₂O)₇]⁺ + H⁺.", "ωB97M-V": -1.2, "PBE0-D3(BJ)": 1.2, "r²SCAN-D4": 0.2, "LC-ωPBE-D3(BJ)": 1.3}, {"member": "q = +1", "note": "[La(C₂O₄)(H₂O)₇]⁺ ⇌ [La(C₂O₄)(OH)(H₂O)₅] + H₂O + H⁺.", "ωB97M-V": 13.1, "PBE0-D3(BJ)": 14.1, "r²SCAN-D4": 14.0, "LC-ωPBE-D3(BJ)": 14.8}], "agreement": {"margin": 0.5, "all methods": {"on_each_member's_sign": {"agree": 1, "disagree": 1}, "on_each_pair's_order": {"agree": 1, "disagree": 0}}, "PBE0-D3(BJ) against ωB97M-V": {"on_each_member's_sign": {"agree": 1, "disagree": 1}, "on_each_pair's_order": {"agree": 1, "disagree": 0}, "mean_difference": 1.7, "mean_absolute_difference_as_percent_of_the_mean_size": 23.8, "mean_absolute_difference_in_changes_between_members_as_percent_of_their_mean_size": 9.8}, "r²SCAN-D4 against ωB97M-V": {"on_each_member's_sign": {"agree": 1, "disagree": 0, "too_close_to_tell": 1}, "on_each_pair's_order": {"agree": 1, "disagree": 0}, "mean_difference": 1.15, "mean_absolute_difference_as_percent_of_the_mean_size": 16.1, "mean_absolute_difference_in_changes_between_members_as_percent_of_their_mean_size": 3.5}, "LC-ωPBE-D3(BJ) against ωB97M-V": {"on_each_member's_sign": {"agree": 1, "disagree": 1}, "on_each_pair's_order": {"agree": 1, "disagree": 0}, "mean_difference": 2.1, "mean_absolute_difference_as_percent_of_the_mean_size": 29.4, "mean_absolute_difference_in_changes_between_members_as_percent_of_their_mean_size": 5.6}}}]}